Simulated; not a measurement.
{"material": "amorphous SiO₂/largely crystalline HfO₂ with an oxide layer of 50% Al and 50% Sc", "family": "dipole layers between amorphous silica and largely crystalline hafnia", "design": {"dopant": "Sc", "codopant": "Al", "share": 50}, "added_cations_1e14_per_cm2": {"Al": 3.63, "Sc": 3.63}, "method": "Learned potentials made this structure. NEP89 quenched the two films, and PET-MAD relaxed them, and then, with every mass set to 25 u, melted the middle of the stack at 5000 K, held it at 3200 K for 4.5 ps, cooled it to 1400 K in 9 ps and then to 100 K, and relaxed it. r²SCAN at 500 eV (PAW, Γ point, dipole correction) then relaxed it for up to 12 steps, towards 0.12 eV/Å. Atoms tagged 0 stayed where the potentials put them, and those tagged 2 moved as one body. The undoped stacks' and crystalline oxides' values were calculated beforehand in the DFT code, with the same PAW files. A threshold shift is the vacuum step of a blank, which is the same stack with a layer of HfO₂, less this stack's.", "check_against_measurements": "This method missed its check: for six elements, differences between mean shifts were 0.32 V off, where 0.25 was allowed and predicting no change gives 0.44. That supports a large change's direction, and not its size. The other quantities are unchecked. Measured with Al alone, in other stacks: +40 mV for each 10¹⁴/cm² (Suarez-Segovia et al., IEEE Electron Device Letters), and +0.12 V for 0.56 nm of its oxide (Zheng et al., IEEE Transactions on Electron Devices, 2022). Measured with Sc alone, in other stacks: −0.05 V for a whole film of its oxide, with fixed charge taken out (Adachi et al., ECS Transactions 11(4), 157, 2007).", "limits": "There is no silicon channel, gate metal or fixed charge, and the layer was put at the interface by hand. The potentials have no explicit long-range electrostatics. PET-MAD's energies favour large dipoles more than r²SCAN's do, so it probably exaggerates differences between layers. The slab's free faces can set its gap. The melt's height is fixed by an assumed volume for each oxide, which the added thickness mostly repeats.", "note": "This is one small glass. Its step scatters from glass to glass by 0.6 to 1.2 V, depending on the layer, so only the mean of many is a prediction. A state's shares are as the DFT code divides it among the atoms, and another division would give other shares.", "zero_of_the_shifts": "The blank only adds HfO₂ to HfO₂, which should shift nothing, yet its vacuum step lies 0.26 ± 0.05 V from that of the stack with no layer, for an unknown cause. So the zero of these shifts is unsure by about that much, and those from the blank were mostly more negative than the measured ones. This layer's mean shift is negative from the blank and positive from the stack with no layer, so the calculation doesn't show which way it moves a threshold.", "threshold_shift_of_all_cells_V": {"mean": -0.108, "standard_error": 0.071, "cells": 127, "mean_from_the_stack_with_no_layer": 0.156}, "r2SCAN": {"vacuum_step_hafnia_less_silica_eV": -1.084, "slab_gap_eV": 4.479, "highest_filled_state_shares": {"O": 0.95, "Si": 0.02, "Hf": 0.01, "Sc": 0.01, "Al": 0.01}, "lowest_empty_state_shares": {"O": 0.39, "Si": 0.0, "Hf": 0.6, "Sc": 0.0, "Al": 0.0}, "threshold_shift_V": -0.417, "largest_force_left_eV_per_angstrom": 0.323, "dopants": {"Al": {"effective_coordination_number": 3.89, "oxygen_bond_angstrom": 1.788, "share_of_its_oxygens_on_Si": 0.67, "share_of_its_oxygens_on_Hf": 0.33}, "Sc": {"effective_coordination_number": 4.89, "oxygen_bond_angstrom": 2.089, "share_of_its_oxygens_on_Si": 0.67, "share_of_its_oxygens_on_Hf": 0.5}}, "Si_O_Si_bridges": 36, "oxygens_on_one_Si": 23, "O_O_bonds": 0}, "structure_from_the_learned_potentials": {"cell_angstrom": [10.5, 10.5, 29.0], "elements": "O Si O O O O Si O O O Si O O O Si O O Si O Si O Si O O O Si O Si Si O Si Si O O O O Si O O O O O Si O O O O O Si Si Si Si O O O O O O O O Si O O Si Si Si O O Si O Si O O Hf O Hf Hf Hf Hf O Hf O Hf Hf O O Hf O Hf O Hf O Hf O O Hf O O O Hf O Hf O O O O O O O O O O Hf O O O O O O O O O O O Hf Hf Hf O Hf O O Hf O O O O Hf O Hf O Hf O O O O Sc O O Sc Al Al Sc O O O Al Sc O O O O Al O O", "tags": "01010000100110100100010101110100001000111101111011010101101111101001001111221122122112121211222211111221222112212122211112221221111212111222212111111111111111111111", "positions_angstrom": [[2.121, 7.28, 5.496], [8.074, 3.495, 10.528], [10.264, 1.556, 8.231], [3.51, 1.034, 14.977], [2.691, 8.242, 7.985], [8.355, 8.876, 7.05], [4.831, 10.38, 6.379], [0.05, 10.174, 6.27], [9.024, 1.477, 14.267], [6.27, 8.581, 8.618], [0.687, 0.964, 7.007], [4.242, 0.164, 12.792], [1.467, 2.794, 10.213], [10.127, 7.461, 5.867], [3.792, 10.066, 14.312], [0.096, 8.623, 8.282], [5.405, 4.219, 6.645], [6.541, 8.962, 10.128], [1.073, 3.748, 7.835], [0.381, 2.865, 8.99], [3.674, 9.359, 5.801], [8.21, 6.356, 11.729], [3.021, 3.514, 5.972], [10.09, 9.39, 11.558], [0.8, 4.905, 5.512], [3.968, 5.046, 14.877], [7.766, 6.279, 13.236], [7.864, 1.547, 13.095], [0.868, 6.426, 6.079], [5.191, 4.594, 13.854], [1.425, 3.586, 6.26], [3.498, 0.993, 8.602], [4.831, 1.484, 5.905], [4.603, 10.494, 7.972], [8.319, 2.545, 11.854], [6.742, 6.724, 6.888], [9.913, 8.779, 6.82], [4.023, 2.496, 8.204], [3.651, 0.831, 10.191], [3.866, 3.871, 10.761], [0.603, 0.862, 15.884], [7.684, 5.078, 10.889], [6.857, 8.356, 7.132], [5.134, 9.208, 10.846], [1.115, 7.5, 12.8], [9.467, 3.477, 9.652], [7.715, 10.096, 10.135], [1.055, 6.288, 7.698], [0.883, 6.51, 11.501], [8.551, 9.602, 11.458], [1.317, 7.613, 8.588], [10.267, 0.425, 14.522], [0.813, 2.128, 5.857], [2.472, 9.078, 14.193], [2.126, 0.716, 7.75], [6.433, 1.99, 13.636], [2.412, 9.441, 11.413], [6.137, 9.443, 6.136], [2.604, 2.859, 12.769], [1.42, 7.192, 10.129], [3.827, 10.122, 11.299], [9.775, 6.408, 11.395], [4.841, 5.732, 16.063], [5.452, 5.758, 7.259], [9.405, 3.634, 16.362], [3.242, 7.932, 6.467], [4.287, 6.706, 6.652], [6.668, 3.078, 9.815], [4.372, 2.923, 6.661], [5.309, 5.519, 8.865], [2.371, 3.633, 11.349], [7.849, 10.458, 12.62], [4.229, 4.602, 19.786], [7.748, 5.928, 18.24], [2.562, 3.464, 21.483], [4.312, 4.878, 21.969], [4.338, 5.865, 18.117], [9.588, 3.297, 19.389], [4.312, 10.125, 21.982], [6.066, 5.99, 21.689], [6.02, 8.458, 19.413], [9.561, 3.46, 21.487], [0.812, 4.875, 21.969], [2.588, 8.459, 19.35], [2.469, 4.72, 17.819], [2.562, 0.738, 21.686], [9.58, 8.528, 19.366], [4.311, 8.751, 23.454], [0.982, 0.554, 17.924], [7.808, 3.502, 23.442], [4.256, 0.671, 18.201], [6.139, 4.559, 18.031], [9.563, 2.209, 23.071], [2.561, 8.712, 21.499], [4.308, 3.506, 23.44], [0.813, 10.123, 21.982], [4.292, 2.101, 19.621], [7.831, 7.356, 19.703], [0.654, 2.033, 19.271], [0.965, 6.185, 17.627], [5.702, 9.6, 17.708], [7.814, 4.876, 21.972], [0.811, 6.31, 23.5], [7.767, 9.896, 19.619], [4.312, 1.067, 23.499], [6.059, 3.465, 21.485], [6.059, 8.713, 21.499], [0.79, 4.524, 19.873], [7.949, 4.666, 19.824], [0.812, 1.066, 23.501], [0.815, 3.504, 23.44], [8.111, 4.458, 15.813], [2.562, 7.457, 23.078], [4.314, 9.901, 19.842], [7.817, 6.309, 23.503], [9.562, 0.732, 21.691], [6.064, 0.738, 21.689], [2.758, 7.184, 17.702], [9.065, 2.271, 17.289], [2.626, 1.879, 17.749], [9.728, 9.866, 17.787], [9.563, 5.988, 21.685], [9.56, 8.709, 21.498], [4.312, 6.311, 23.498], [6.084, 3.124, 19.378], [7.81, 10.123, 21.985], [6.062, 2.214, 23.07], [7.314, 7.472, 15.705], [2.489, 3.327, 19.297], [7.888, 2.097, 19.547], [0.834, 9.844, 19.809], [2.563, 2.214, 23.068], [7.734, 9.97, 16.235], [2.561, 5.99, 21.684], [0.886, 0.642, 13.354], [6.036, 1.671, 17.794], [7.794, 0.647, 17.918], [7.812, 1.064, 23.504], [9.564, 7.456, 23.078], [0.812, 8.751, 23.454], [6.064, 7.459, 23.08], [9.971, 9.343, 14.47], [7.807, 8.75, 23.456], [0.808, 7.338, 19.312], [2.603, 9.855, 17.856], [4.553, 2.522, 13.725], [0.241, 3.529, 15.485], [3.364, 3.56, 15.201], [9.16, 8.4, 16.013], [1.102, 9.445, 12.586], [1.808, 7.406, 14.483], [1.772, 2.381, 14.765], [4.988, 9.264, 15.014], [9.358, 7.187, 17.712], [0.676, 7.156, 15.843], [6.29, 8.923, 16.102], [6.815, 5.632, 14.833], [6.084, 7.053, 17.943], [2.865, 6.069, 14.373], [9.758, 4.626, 17.721], [4.303, 7.334, 19.67], [5.204, 4.006, 9.712], [1.57, 5.048, 11.631], [7.623, 7.968, 11.152]]}, "structure_after_r2SCAN": {"cell_angstrom": [10.5, 10.5, 29.0], "elements": "O Si O O O O Si O O O Si O O O Si O O Si O Si O Si O O O Si O Si Si O Si Si O O O O Si O O O O O Si O O O O O Si Si Si Si O O O O O O O O Si O O Si Si Si O O Si O Si O O Hf O Hf Hf Hf Hf O Hf O Hf Hf O O Hf O Hf O Hf O Hf O O Hf O O O Hf O Hf O O O O O O O O O O Hf O O O O O O O O O O O Hf Hf Hf O Hf O O Hf O O O O Hf O Hf O Hf O O O O Sc O O Sc Al Al Sc O O O Al Sc O O O O Al O O", "tags": "01010000100110100100010101110100001000111101111011010101101111101001001111221122122112121211222211111221222112212122211112221221111212111222212111111111111111111111", "positions_angstrom": [[2.121, 7.28, 5.496], [8.075, 3.622, 10.384], [10.264, 1.556, 8.231], [3.894, 1.028, 15.095], [2.691, 8.242, 7.985], [8.355, 8.876, 7.05], [4.831, 10.38, 6.379], [0.05, 10.174, 6.27], [9.199, 1.647, 13.994], [6.27, 8.581, 8.618], [0.687, 0.964, 7.007], [4.206, 0.352, 12.738], [1.425, 2.785, 10.242], [10.127, 7.461, 5.867], [3.952, 10.099, 14.234], [0.096, 8.623, 8.282], [5.405, 4.219, 6.645], [6.57, 9.098, 10.06], [1.073, 3.748, 7.835], [0.381, 2.865, 8.99], [3.674, 9.359, 5.801], [8.239, 6.506, 11.503], [3.021, 3.514, 5.972], [10.163, 9.434, 11.169], [0.8, 4.905, 5.512], [4.089, 5.223, 14.506], [7.74, 6.553, 12.985], [7.975, 1.667, 12.906], [0.868, 6.426, 6.079], [5.259, 4.732, 13.447], [1.425, 3.586, 6.26], [3.498, 0.993, 8.602], [4.831, 1.484, 5.905], [4.603, 10.494, 7.972], [8.355, 2.715, 11.712], [6.742, 6.724, 6.888], [9.913, 8.779, 6.82], [4.023, 2.496, 8.204], [3.652, 0.9, 10.185], [3.828, 3.857, 10.706], [0.811, 1.106, 15.402], [7.7, 5.216, 10.692], [6.857, 8.356, 7.132], [5.226, 9.363, 10.862], [1.132, 7.6, 12.661], [9.467, 3.565, 9.524], [7.704, 10.265, 9.952], [1.055, 6.288, 7.698], [0.909, 6.531, 11.438], [8.641, 9.742, 11.197], [1.317, 7.613, 8.588], [10.488, 0.632, 14.07], [0.813, 2.128, 5.857], [2.616, 9.165, 14.162], [2.126, 0.716, 7.75], [6.541, 2.016, 13.504], [2.526, 9.387, 11.326], [6.137, 9.443, 6.136], [2.664, 2.971, 12.796], [1.51, 7.188, 10.099], [3.862, 10.191, 11.271], [9.811, 6.477, 11.247], [4.931, 6.155, 15.54], [5.452, 5.758, 7.259], [9.468, 3.852, 15.837], [3.242, 7.932, 6.467], [4.287, 6.706, 6.652], [6.664, 3.138, 9.73], [4.372, 2.923, 6.661], [5.309, 5.519, 8.865], [2.353, 3.648, 11.342], [8.02, 10.587, 12.409], [4.261, 5.147, 19.228], [7.721, 6.538, 17.671], [2.565, 4.064, 20.905], [4.315, 5.478, 21.391], [4.327, 6.4, 17.584], [9.514, 3.78, 18.842], [4.315, 10.726, 21.404], [6.069, 6.59, 21.111], [5.958, 9.102, 18.873], [9.564, 4.061, 20.909], [0.815, 5.476, 21.391], [2.622, 9.02, 18.827], [2.569, 5.175, 17.246], [2.565, 1.338, 21.108], [9.612, 9.021, 18.872], [4.314, 9.352, 22.876], [0.878, 1.057, 17.495], [7.811, 4.103, 22.864], [4.23, 1.209, 17.372], [6.174, 5.149, 17.476], [9.566, 2.81, 22.493], [2.564, 9.312, 20.921], [4.312, 4.106, 22.862], [0.816, 10.724, 21.404], [4.239, 2.656, 18.835], [7.731, 7.956, 19.11], [0.695, 2.619, 18.835], [0.955, 6.534, 17.434], [5.776, 10.24, 17.156], [7.817, 5.476, 21.394], [0.815, 6.91, 22.922], [7.782, 10.473, 19.061], [4.316, 1.667, 22.921], [6.062, 4.066, 20.907], [6.063, 9.314, 20.921], [0.786, 5.187, 19.193], [7.982, 5.227, 19.263], [0.816, 1.666, 22.923], [0.818, 4.105, 22.862], [8.146, 4.332, 15.09], [2.565, 8.057, 22.5], [4.326, 10.49, 19.24], [7.821, 6.91, 22.925], [9.565, 1.333, 21.113], [6.067, 1.339, 21.111], [2.712, 7.654, 17.251], [9.274, 2.481, 16.811], [2.453, 2.426, 17.04], [9.819, 10.196, 17.232], [9.566, 6.588, 21.107], [9.563, 9.31, 20.92], [4.315, 6.911, 22.92], [6.069, 3.654, 18.768], [7.814, 10.724, 21.406], [6.066, 2.814, 22.492], [7.631, 7.378, 15.586], [2.484, 3.813, 18.716], [7.846, 2.63, 18.941], [0.804, 10.43, 19.288], [2.566, 2.815, 22.49], [7.813, 10.0, 15.832], [2.564, 6.59, 21.106], [0.996, 0.723, 12.826], [6.084, 2.24, 17.154], [7.704, 1.01, 17.287], [7.816, 1.665, 22.926], [9.567, 8.056, 22.5], [0.815, 9.352, 22.876], [6.067, 8.059, 22.502], [10.185, 9.534, 14.053], [7.81, 9.35, 22.878], [0.882, 7.911, 18.978], [2.56, 10.401, 17.36], [4.693, 2.611, 13.551], [0.398, 3.845, 15.105], [3.765, 3.711, 15.093], [9.375, 8.595, 15.608], [1.066, 9.489, 12.306], [1.905, 7.524, 14.29], [1.982, 2.752, 14.865], [5.204, 9.17, 14.626], [9.517, 7.532, 17.437], [0.668, 7.317, 15.534], [6.405, 8.91, 15.838], [6.876, 5.699, 14.487], [5.986, 7.756, 17.291], [2.804, 6.057, 14.066], [9.629, 4.974, 17.109], [4.335, 7.873, 19.143], [5.164, 3.999, 9.667], [1.543, 5.057, 11.59], [7.715, 8.125, 10.952]]}, "run_times": ["melt and quench of 2 cells with the learned potential PET-MAD, 64 runs (164 atoms): 2,060 to 5,225 s each on 4 vCPUs (AMD EPYC, Intel Xeon).", "r²SCAN relaxation, 128 runs (164 atoms): 98 to 963 s each on 16 vCPUs (AMD EPYC, Intel Xeon).", "HSE06 single point, 4 runs (164 atoms): 377 to 1,376 s each on 16 vCPUs (AMD EPYC, Intel Xeon)."]}